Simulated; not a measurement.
{"formula": "Sc5GeS5", "space_group": "C2/m", "property": "optical response and colour of a metal", "method": {"name": "r²SCAN", "program": "dft", "known_error": "In our tests on 21 metals, its reflectance near 633 nm missed the measured one by 4 percentage points in the median, but by 19 to 28 in copper, TiN and AuAl₂, and in an earlier test by 38 in VN."}, "notes": ["The spectrum is that of independent particles, without local fields or spin–orbit coupling. The free electrons' damping isn't calculated, but taken as 0.1 eV. The transitions between bands are smeared by 0.1 eV, and their lifetimes, which would smooth peaks and dips, are left out.", "A reflectance is a flat surface's at normal incidence, and the colour is that of its mirror reflection in daylight. They and ε are means over polarisations. The film is free-standing and has that mean ε, and the sunlight is AM1.5G. The sphere is far smaller than the wavelength, and a value for a range is a mean over photon energy.", "The lowest plasmon is taken as the first energy at which ε₁ rises through zero with an ε₂ under 2, or under 5 if that zero is sharp. The strongest peak of energy loss can lie far higher."], "values": {"unscreened_plasma_energy_of_free_electrons_eV": 2.95, "least_unscreened_plasma_energy_over_polarisations_eV": 2.69, "polarisation_of_plasmon_and_onset": "in the direction in which the crystal conducts best", "lowest_plasmon_eV": 0.97, "interband_onset_eV": null, "width_of_clear_window_above_plasmon_eV": 0.11, "reflectance_percent": {"450 nm": 29, "550 nm": 29, "633 nm": 31, "650 nm": 32}, "permittivity_at_633_nm": {"ε1": 6.0, "ε2": 7.2}, "interband_ε2": {"0.5 eV": 4.2, "0.75 eV": 3.3, "1 eV": 3.0, "1.25 eV": 2.9, "1.5 eV": 6.1, "2 eV": 6.8, "3 eV": 6.8, "5 eV": 6.7}, "colour_CIELAB": {"L*": 61, "a*": 2, "b*": 0, "C*": 2}, "sunlight_absorbed_by_an_opaque_piece_percent": 67, "daylight_through_a_10_nm_film_percent": 51, "width_of_hyperbolic_range_eV": 0.0, "absorption_of_a_small_sphere_in_water_um2_per_um3": {"400 to 700 nm": 12, "700 to 1350 nm": 6.4}, "mean_interband_ε2_from_800_to_2500_nm": 3.6}, "structure": {"cell": {"a": 11.769, "b": 5.256, "c": 7.438, "beta": 108.38}, "sites": [["Sc", "2a", 0, 0, 0], ["Sc", "4i", 0.3346, 0, 0.6621], ["Sc", "4i", 0.3384, 0, 0.176], ["Ge", "2b", 0, 0.5, 0], ["S", "2d", 0, 0.5, 0.5], ["S", "4i", 0.17, 0, 0.3333], ["S", "4i", 0.1718, 0, 0.8406]], "relaxed_in": "r²SCAN", "starting_structure": "a calculated one from the Alexandria database"}, "ground_state": {"method": "r²SCAN", "program": "dft", "energy_above_hull_meV_per_atom": 6, "magnetic_order": "none"}, "notes_on_the_results": {"notes": ["The free electrons' plasma energy is 2.95 eV (3.2 along b, 2.9 at 45° from c and 2.7 at 27° from a). The plasmon is given for light polarised in the direction in which the crystal conducts best. With the transitions between bands, the lowest plasmon lies at 0.97 eV, where that polarisation's ε₁ rises through zero and ε₂, with the free electrons' part, is 2.0.", "Up to 8 eV, the mean ε₂ of the transitions between bands has local peaks of 7.8 at 1.8 eV and 8.5 at 3.8 eV. For light polarised in the direction in which the crystal conducts best, the ε₂ of the transitions between bands is already over 1 at 0.3 eV, the lowest energy that is looked at, so no onset is given. But it falls under 1 higher up. Counting only energies below 5 eV, it stays there longest from 0.86 eV, and that stretch ends at 1.08 eV. It stays under 1 from the plasmon up to 1.08 eV, which is a clear window of 0.11 eV.", "At 633 nm, depending on the polarisation, the reflectance runs from 27 to 33%, a contrast of 6 points.", "Between 0.5 and 5 eV, a small sphere of it in water absorbs with its most prominent peak at 0.87 eV, where its cross-section for each volume is 24 μm² per μm³ and ε is −3.4 + 2.5i for the polarisation that absorbs most. By 5 eV that cross-section has risen further, to 44. The sphere's plasmon needs ε₁ near −3.5 and a small ε₂.", "From 0.75 eV to 0.96 eV, ε₁ is negative for one polarisation and positive for another, and that is the widest of several such stretches. But to count as hyperbolic it has to be larger in size than ε₂ in both, and no such range is 0.05 eV wide. Within that stretch it comes nearest at 0.90 eV, where ε is −2.3 + 2.3i along b and 2.7 + 8.4i at 29° from c."]}, "run_times": {"this_property": ["r²SCAN single point with independent-particle optics (11 atoms, 288 k-points, 88 empty bands): 22 min on 16 vCPUs (AMD EPYC)."]}}